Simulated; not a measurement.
{"formula": "NbNiIr", "space_group": "P6_3/mmc", "property": "Bader charges", "method": {"name": "r²SCAN, with Bader's analysis of the density", "program": "our DFT code", "known_error": "In our tests on over 100 crystals, our DFT code's and VASP's mean charges of an element differed by 0.01 e in the median, and by about 0.3 e at most, in perchlorates, where our DFT code's match a calculation with all the electrons."}, "notes": ["A Bader charge is not an oxidation state: in a salt it's usually smaller, and in an alloy it also counts how the atoms share the space.", "Our own script averages the atoms' charges, and gives any maximum of the density on a bond between two like atoms of a non-metal or metalloid to those atoms.", "Electrons between the atoms, as in an electride, count as an atom's unless the density has a maximum there.", "The values leave out spin–orbit coupling."], "structure": {"cell": {"a": 4.249, "c": 5.372}, "sites": [["Nb", "2c", "1/3", "2/3", 0.25], ["Ni", "2d", "1/3", "2/3", 0.75], ["Ir", "2a", 0, 0, 0]], "relaxed_in": "r²SCAN", "starting_structure": "a calculated one from the Alexandria database"}, "values": {"mean_charges_e": {"Nb": 1.48, "Ni": -0.4, "Ir": -1.08}, "mean_basin_volumes_Å3": {"Nb": 11.9, "Ni": 11.7, "Ir": 18.4}}, "ground_state": {"method": "r²SCAN", "program": "our DFT code", "energy_above_hull_meV_per_atom": 39, "magnetic_order": "none"}, "run_times": {"this_property": ["Our DFT code, r²SCAN single point with Bader charges (6 atoms, 1,296 k-points): 16 s on 4 vCPUs (AMD EPYC)."]}}